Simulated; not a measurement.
{"formula": "Mg2Pb", "space_group": "Fm-3m", "property": "relaxed structure and ground state", "method": {"name": "r²SCAN+D3", "program": "dft", "in_general": "The crystal is relaxed with density functional theory in a plane-wave PAW code, using r²SCAN+D3, with spin. That is r²SCAN, a meta-GGA functional, with the D3(BJ) correction for dispersion forces. DFT starts from a learned potential's guess (PET-MAD or PET-OMat) where that lies near the starting structure, and from the starting structure too where the guess goes far. A few collinear magnetic orders are tried wherever a moment survives, and the relaxation keeps the starting symmetry unless such an order lowers it. All this is at 0 K, for perfectly ordered crystals, without zero-point energy, spin–orbit coupling or a Hubbard U. D3 adds an attraction between pairs of atoms, whose strength goes by their elements and their numbers of neighbours. It is used with Becke–Johnson damping and without its three-body term. D4 has one, but its pair terms differ too, since they depend on charges and have other fitted numbers. In the binding between layers, chains or molecules, that difference outweighed the triples in about half of 38 crystals that we compared. For some elements the pairs' strength can change abruptly with the number of neighbours, which put steps of up to 75 meV per atom in the energies of their measured crystals as we scaled the cells. Such steps turned up with Cr, Mn, Fe, Co, Ni, Ge, Mo, Tc, Ru, Pd, In, Sn, W, Re, Tl and Pb, though seldom with some of them.", "caveats": ["Spin–orbit coupling, which is left out, may narrow or close this gap. In our tests on 186 insulators with lead, pooled over methods from PBE and r²SCAN to hybrids and G₀W₀, it took 0.3 eV off the gap in the median, and up to 1.4."]}, "notes": ["The dispersion term of r²SCAN+D3 can change abruptly with an atom's number of neighbours. As we scaled measured crystals' cells, this put steps of up to 6 meV per atom in the energies of some with Pb. We didn't check this crystal or its elements' references for such a step. One could make its cell and energy wrong."], "values": {"volume_Å3_per_atom": 25.99, "density_g_per_cm3": 5.45, "formation_energy_eV_per_atom": -0.165, "band_gap_eV": 0.26, "least_direct_gap_eV": 0.78, "magnetic_order": "none"}, "structure": {"cell": {"a": 6.781}, "sites": [["Mg", "8c", 0.25, 0.25, 0.25], ["Pb", "4a", 0, 0, 0]], "relaxed_in": "r²SCAN+D3", "starting_structure": "a measured one from the Crystallography Open Database", "before_relaxation": {"space_group": "Fm-3m", "cell": {"a": 6.815}, "sites": [["Mg", "8c", 0.25, 0.25, 0.25], ["Pb", "4a", 0, 0, 0]]}}, "measured": ["Measured at an unlisted temperature: a = 6.815 Å (Fässler and Kronseder, Zeitschrift für Kristallographie - New Crystal Structures 214, 438, 1999; COD 8101623). The relaxed volume is 1.5% smaller."], "notes_on_the_results": {"notes": ["Relaxed Mg₂Pb: space group Fm-3m, 3 atoms in the primitive cell, 25.99 Å³ per atom, 5.45 g/cm³", "Neighbours: Mg has 4 Pb at 2.94 Å and 6 Mg at 3.39 Å. Pb has 8 Mg at 2.94 Å [cube].", "Formation energy: −0.165 eV per atom, from hcp Mg (space group P6_3/mmc) and fcc Pb (space group Fm-3m).", "Magnetism: no moments survive from a start with parallel spins.", "Band gap (r²SCAN+D3): 0.26 eV, indirect, from Γ to X. The least direct gap is 0.78 eV, at Γ. Spin–orbit coupling, which is left out, may narrow or close this gap. In our tests on 186 insulators with lead, pooled over methods from PBE and r²SCAN to hybrids and G₀W₀, it took 0.3 eV off the gap in the median, and up to 1.4."]}, "run_times": {"this_calculation": ["r²SCAN+D3 single point, 4 runs (3 atoms): from 2 s (5×5×5 k-mesh, spin-polarised) to 6 s (6×6×6 k-mesh, spin-polarised, light settings) on 4 vCPUs (Intel Xeon), summing to 17 s.", "r²SCAN+D3 relaxation (3 atoms, 6×6×6 k-mesh, 4 steps): 19 s on 4 vCPUs (Intel Xeon).", "r²SCAN+D3 single point with band energies, 4 runs (3 atoms, 7×7×7 k-mesh): from 2 s (bands at 68 k-points) to 8 s (bands at 25 k-points) on 4 vCPUs (Intel Xeon), summing to 16 s.", "s-dftd3, D3 dispersion energies at several volumes (3 atoms): 1 s on 4 vCPUs (AMD EPYC).", "Together these used 3.5 vCPU-minutes."]}}